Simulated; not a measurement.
{"material": "amorphous As₁₆P₅Se₇₉", "family": "infrared chalcogenide glasses", "design": {"base": "Se", "second": "As", "second_percent": 16, "third": "P", "third_percent": 5, "fourth": null, "fourth_percent": 0}, "nominal_atomic_percent": {"As": 16.0, "P": 5.0, "Se": 79.0}, "method": "One cell of this glass, which learned potentials quenched from the melt and DFT then relaxed. One cell's values scatter about the glass's. The melts were cooled under a load, which was chosen to bring six trial glasses near their measured densities. So fast a quench leaves more disorder than a real glass has, and the composition may really crystallise or unmix. VASP then calculated the cells in r²SCAN+rVV10 at one k-point, without spin. A learned potential proposes how the ions follow a strain or a field, and directions in which it slides are pinned. That can leave one cell's modulus a fifth too high. The moduli are Voigt's averages, an upper bound. Neighbours are counted within 0.4 Å of the sum of their covalent radii but not across four-membered rings, and their means are over the atoms. The mean bond length averages each kind of bond's median. The formation energy is from the elements' crystals and molecules, with no correction. The electrons' responses are plain r²SCAN's. The spectrum is of independent electrons on a finer mesh, with the empty bands raised by HSE06's shift. Tauc's line is fitted where α is 100,000 to 400,000 per cm. The index is at 1550 nm, from that spectrum alone. The index leaves out the defects' absorption, below the Tauc gap or under 0.25 eV in r²SCAN. A nearly gapless cell's index can be a fifth from the others'.", "check_against_measurements": {"summary": "Against measurements on chalcogenide films and glasses, this method's mean error, and its root-mean-square error in a change, were: density 3% low and 4% (32 cases, and 1 with no value); Young's modulus 14% low and 20% (32 cases); index 7% high and 11% (18 cases); dielectric constant κ 4% high and 24% (8 cases, and 2 with no value); Tauc gap 22% low and 29% (27 cases). Over amorphous materials of all sorts, they were 1% high and 2% for 50 bond lengths, and 1% high and 13% for 53 coordination numbers. Between like materials the Tauc gap did no better than predicting no change. There were too few cases to judge dielectric constant κ. No formation energy or thermal conductivity was compared.", "properties": {"density": {"bar": "met", "least_change_taken_as_resolved": "10%"}, "Young's modulus": {"bar": "missed, with an error in a change of 20%, against a bar of 13% and 44% for predicting no change", "least_change_taken_as_resolved": "22%"}, "refractive index": {"bar": "missed, with an error in a change of 11%, against a bar of 3.5% and 22% for predicting no change", "least_change_taken_as_resolved": "13%"}, "mean bond length": {"bar": "missed, with an error in a change of 2.7% among films, against a bar of 2% and 22% for predicting no change", "least_change_taken_as_resolved": "4%"}, "mean coordination number": {"bar": "missed, with an error in a change of 13% (15% among films), against a bar of 10% and 69% for predicting no change", "least_change_taken_as_resolved": "17%"}}, "failed": {"Tauc gap, between like materials": "an error in a change of 29%, against a bar of 9% and 24% for predicting no change"}}, "atoms_in_the_cell": {"As": 15, "P": 5, "Se": 77}, "density_g_per_cm3": 4.209, "youngs_modulus_gpa": 11.622, "mean_coordination": 2.186, "mean_bond_length_angstrom": 2.375, "formation_energy_ev_per_atom": 0.033, "bulk_modulus_gpa": 10.732, "shear_modulus_gpa": 4.404, "failures": [], "structure_from_the_learned_potential": {"cubic_cell_side_angstrom": 14.204, "positions_angstrom": {"As": [[3.358, 8.021, 4.873], [8.746, 5.159, 4.329], [0.455, 6.35, 8.698], [7.176, 7.855, 5.931], [11.272, 8.633, 1.927], [10.909, 12.09, 10.143], [6.009, 1.627, 10.555], [2.626, 1.422, 4.075], [5.739, 3.79, 1.659], [13.599, 2.212, 1.95], [2.383, 3.815, 0.867], [10.749, 5.311, 11.235], [10.164, 1.982, 7.373], [13.476, 5.709, 13.546], [6.492, 8.872, 9.321]], "P": [[3.839, 10.238, 10.803], [7.234, 11.181, 5.445], [7.398, 4.252, 12.621], [7.493, 13.147, 14.173], [11.067, 8.589, 9.554]], "Se": [[5.552, 11.083, 9.507], [12.416, 11.488, 3.238], [8.89, 12.149, 4.286], [4.794, 8.172, 11.0], [4.162, 0.65, 11.862], [13.451, 13.665, 10.913], [3.953, 7.456, 1.007], [5.896, 12.442, 1.49], [9.949, 3.088, 10.595], [13.791, 1.144, 6.508], [9.195, 5.596, 13.063], [9.119, 13.621, 9.589], [9.632, 6.81, 9.67], [8.98, 9.366, 13.569], [11.786, 11.861, 7.895], [2.485, 11.523, 4.861], [6.779, 5.18, 10.607], [7.846, 13.933, 3.168], [8.126, 10.525, 7.303], [0.671, 2.393, 14.115], [7.686, 2.353, 1.477], [2.494, 8.277, 2.618], [9.521, 10.08, 10.289], [6.462, 5.945, 4.538], [11.867, 7.54, 13.112], [1.189, 11.784, 13.389], [1.208, 11.38, 8.62], [1.584, 9.483, 5.545], [0.9, 0.996, 10.245], [2.813, 13.814, 10.295], [10.813, 3.007, 0.023], [5.696, 8.998, 0.654], [3.979, 11.846, 6.688], [7.43, 1.145, 13.647], [13.088, 5.192, 7.306], [12.833, 6.912, 5.75], [5.413, 7.634, 7.538], [0.4, 4.544, 10.292], [0.029, 10.049, 0.219], [11.379, 9.547, 4.171], [9.427, 13.877, 7.26], [1.267, 6.899, 12.985], [2.552, 5.69, 7.641], [9.508, 5.506, 6.581], [6.335, 9.461, 4.311], [1.261, 2.713, 6.783], [7.234, 12.47, 12.189], [4.242, 2.315, 0.528], [13.663, 13.395, 13.211], [10.554, 7.556, 6.203], [12.733, 8.53, 11.14], [5.85, 0.513, 8.522], [6.169, 5.439, 14.134], [4.674, 3.036, 6.253], [11.622, 1.094, 1.097], [11.357, 6.234, 2.183], [3.652, 1.512, 7.691], [5.706, 12.87, 5.458], [5.011, 1.789, 4.26], [0.142, 0.029, 2.776], [1.915, 3.564, 3.216], [10.549, 2.12, 4.998], [4.996, 3.764, 9.968], [10.45, 11.228, 13.546], [9.476, 12.579, 0.978], [8.29, 2.828, 4.785], [0.216, 10.51, 2.521], [2.183, 5.156, 11.662], [4.63, 10.982, 0.011], [13.322, 10.158, 8.432], [8.913, 8.865, 1.668], [13.664, 6.155, 1.71], [12.372, 1.78, 8.3], [2.003, 6.088, 5.407], [2.4, 0.006, 2.138], [2.432, 9.438, 9.164], [11.696, 2.529, 12.072]]}}, "structure_relaxed_by_dft": {"cubic_cell_side_angstrom": 14.266, "positions_angstrom": {"As": [[3.091, 8.039, 4.848], [8.8, 5.168, 4.475], [0.454, 6.439, 8.811], [7.159, 7.851, 5.945], [11.168, 8.802, 1.912], [10.986, 12.096, 10.05], [6.028, 1.654, 10.61], [2.808, 1.51, 4.065], [5.788, 3.952, 1.42], [13.815, 2.169, 1.978], [2.485, 3.79, 0.796], [10.908, 5.277, 11.468], [10.069, 1.925, 7.428], [13.715, 5.853, 13.813], [6.487, 8.833, 9.341]], "P": [[3.922, 10.367, 10.827], [7.272, 11.189, 5.415], [7.492, 4.339, 12.515], [7.519, 13.405, 14.179], [11.327, 8.554, 9.664]], "Se": [[5.67, 11.11, 9.486], [12.637, 11.498, 3.332], [8.899, 12.091, 4.101], [4.736, 8.237, 10.986], [4.058, 0.837, 11.828], [13.552, 13.636, 10.803], [4.478, 7.211, 1.685], [6.227, 13.09, 1.754], [10.066, 3.057, 10.794], [13.638, 1.314, 6.448], [9.218, 5.65, 13.192], [9.081, 13.56, 9.584], [9.887, 6.781, 9.837], [9.03, 9.293, 13.437], [11.867, 11.882, 7.813], [2.536, 11.48, 4.771], [7.009, 5.17, 10.399], [7.815, 14.008, 3.274], [8.194, 10.558, 7.252], [0.784, 2.267, 14.198], [7.787, 2.605, 1.275], [2.415, 7.781, 2.504], [9.667, 10.017, 10.19], [6.492, 5.946, 4.544], [11.955, 7.512, 13.26], [1.196, 11.778, 13.402], [1.307, 11.542, 8.511], [1.391, 9.584, 5.511], [0.957, 0.857, 9.988], [2.869, 13.777, 10.333], [10.922, 2.882, 0.134], [5.234, 9.281, 0.523], [4.064, 11.624, 6.641], [7.544, 1.339, 13.554], [13.081, 5.249, 7.508], [12.737, 6.899, 5.891], [5.354, 7.702, 7.514], [0.523, 4.701, 10.506], [14.134, 10.136, 0.142], [11.384, 9.652, 4.176], [9.401, 13.861, 7.273], [1.385, 7.136, 13.213], [2.479, 5.636, 7.696], [9.436, 5.519, 6.769], [6.36, 9.486, 4.29], [1.088, 2.675, 7.059], [6.919, 12.46, 12.409], [4.337, 2.278, 0.543], [13.792, 13.482, 13.093], [10.474, 7.576, 6.348], [12.885, 8.584, 11.354], [5.909, 0.487, 8.547], [5.967, 5.475, 13.767], [4.815, 3.079, 6.213], [11.854, 0.998, 1.153], [11.296, 6.398, 2.177], [3.918, 1.387, 7.57], [5.701, 12.871, 5.535], [5.187, 1.948, 4.152], [0.271, 14.238, 2.925], [2.052, 3.633, 3.162], [10.545, 2.098, 5.062], [5.086, 3.833, 10.11], [10.304, 11.369, 13.27], [9.599, 12.665, 0.734], [8.313, 2.811, 4.756], [0.25, 10.382, 2.45], [2.286, 5.366, 11.882], [3.673, 10.816, 0.883], [13.469, 10.309, 8.553], [8.796, 9.049, 1.483], [13.627, 6.29, 1.961], [12.292, 1.798, 8.351], [1.875, 6.042, 5.485], [2.51, 14.242, 2.241], [2.471, 9.605, 9.216], [11.81, 2.41, 12.214]]}}, "run_times": ["melt and quench on a learned NEP in LAMMPS, and an anneal on PET-MAD-S 1.6, 6 runs (97 to 104 atoms): 750 to 1,241 s each on 4 vCPUs (AMD EPYC, Intel Xeon).", "r²SCAN+rVV10 relaxation in VASP, 6 runs (97 to 104 atoms): 566 to 1,153 s each on 16 vCPUs (AMD EPYC, Intel Xeon).", "r²SCAN response to a field in VASP, 3 runs (97 to 104 atoms): 1,064 to 1,525 s each on 16 vCPUs (Intel Xeon).", "r²SCAN+rVV10 force constants in VASP, 3 runs (97 to 104 atoms): 357 to 991 s each on 16 vCPUs (AMD EPYC, Intel Xeon).", "r²SCAN+rVV10 elastic constants in VASP, 6 runs (97 to 104 atoms): 695 to 2,288 s each on 16 vCPUs (AMD EPYC, Intel Xeon).", "HSE06 levels in VASP, 4 runs (97 to 104 atoms): 160 to 253 s each on 16 vCPUs (AMD EPYC, Intel Xeon).", "r²SCAN optical spectrum in VASP, 4 runs (97 to 104 atoms): 452 to 949 s each on 16 vCPUs (AMD EPYC, Intel Xeon).", "r²SCAN response to a field in VASP, with no result: 137 s on 16 vCPUs (AMD EPYC)."]}